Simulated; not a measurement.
{"formula": "Mg3CdTe4", "space_group": "P-4m2", "property": "Seebeck coefficient against doping and temperature", "of": {"carriers": "holes"}, "method": {"name": "Boltzmann equation at a constant relaxation time, on r²SCAN's bands with spin–orbit coupling and without rVV10", "program": "The DFT code and BoltzTraP2 26.3.1"}, "notes": ["BoltzTraP2 interpolated the bands from 97 k-points that symmetry leaves distinct, and misses further points near the edges by about 3 meV.", "Each mass is that of one parabolic band with as many holes and the same conductivity or Seebeck coefficient.", "The values without an axis are for grains of all orientations side by side.", "While one sign of carrier conducts, the coefficient depends on how the relaxation time changes with energy, and not on its length. The second set of values has scattering in proportion to the density of states, which in doped crystals missed measurements by more, nearly always falling short, and sometimes had the wrong sign.", "The highest power factor is sought among the dopings of 10¹⁷ to 10²¹ per cm³ that give the coefficient the carriers' own sign, and leave the Fermi level within 0.5 eV of the gap.", "Doping only moves the Fermi level in the static crystal's bands, which is crude at 10²¹ per cm³. Phonon drag and polarons are left out, and whether the crystal can be so doped or so heated isn't calculated.", "The remaining notes are on the crystal's structure and ground state.", "The gap in r²SCAN+rVV10 is typically 20 to 30% too narrow, by our tests.", "With spin–orbit coupling a gap in r²SCAN+rVV10 is usually too narrow, so it needn't be nearer the real one than the gap without."], "caution": "Some of these results are doubtful; see the notes after them.", "structure": {"cell": {"a": 4.571, "c": 12.894}, "sites": [["Mg", "1a", 0, 0, 0], ["Mg", "2f", 0.5, 0.5, 0.2484], ["Cd", "1d", 0, 0, 0.5], ["Te", "2g", 0, 0.5, 0.1243], ["Te", "2g", 0, 0.5, 0.6285]], "relaxed_in": "r²SCAN+rVV10", "starting_structure": "a calculated one, made by putting other elements into a structure from the Materials Project or the Crystallography Open Database and relaxing it with the learned potential PET-OMat"}, "values": {"net_doping_per_cm3": [1e+18, 1e+19, 1e+20, 1e+21], "seebeck_coefficient_microvolt_per_K": {"300 K": [526, 331, 152, 44], "600 K": [621, 424, 232, 86], "900 K": [680, 482, 287, 123]}, "seebeck_coefficient_with_scattering_by_density_of_states_microvolt_per_K": {"300 K": [437, 249, 99, 22], "600 K": [553, 357, 174, 42], "900 K": [614, 416, 225, 68]}, "seebeck_coefficient_by_axis_microvolt_per_K": {"a": {"300 K": [529, 335, 160, 44], "600 K": [632, 435, 244, 87], "900 K": [688, 490, 296, 123]}, "c": {"300 K": [519, 322, 134, 46], "600 K": [587, 389, 194, 84], "900 K": [645, 447, 253, 120]}}, "conductivity_over_relaxation_time_1e18_per_ohm_m_s": {"300 K": [0.031, 0.31, 2.9, 20], "600 K": [0.027, 0.27, 2.6, 20], "900 K": [0.023, 0.23, 2.3, 19]}, "conductivity_over_relaxation_time_by_axis_1e18_per_ohm_m_s": {"a": {"300 K": [0.033, 0.33, 3.2, 27], "600 K": [0.03, 0.3, 3.0, 26], "900 K": [0.028, 0.28, 2.8, 25]}, "c": {"300 K": [0.026, 0.26, 2.5, 6.7], "600 K": [0.019, 0.19, 1.7, 8.2], "900 K": [0.014, 0.14, 1.3, 8.6]}}, "fermi_level_below_the_valence_band_top_eV": {"300 K": [-0.08, -0.02, 0.06, 0.24], "600 K": [-0.24, -0.12, 0.01, 0.23], "900 K": [-0.42, -0.24, -0.05, 0.2]}, "conductivity_mass_in_electron_masses": {"300 K": [0.91, 0.91, 0.96, 1.4], "600 K": [1.1, 1.1, 1.1, 1.4], "900 K": [1.2, 1.2, 1.2, 1.5]}, "seebeck_mass_in_electron_masses": {"300 K": [1.3, 1.3, 1.3, 1.5], "600 K": [1.3, 1.4, 1.4, 1.5], "900 K": [1.4, 1.4, 1.4, 1.5]}, "highest_power_factor_over_relaxation_time_1e10_W_per_m_K2_s": {"300 K": 6.8, "600 K": 16, "900 K": 29}, "doping_at_that_power_factor_per_cm3": {"300 K": 1e+20, "600 K": 3e+20, "900 K": 8e+20}, "seebeck_coefficient_at_that_power_factor_microvolt_per_K": {"300 K": 147, "600 K": 148, "900 K": 134}, "gap_of_these_bands_eV": 2.26}, "ground_state": {"method": "r²SCAN+rVV10", "program": "dft", "energy_above_hull_meV_per_atom": 2, "magnetic_order": "none"}, "notes_on_the_results": {"notes": ["The bands have a gap of 2.26 eV, against a gap of 2.51 eV without spin–orbit coupling.", "Within 0.3 eV of their top, the valence bands have maxima at Γ (one valley), at Γ (one valley, 0.03 eV lower), at a point near k = (0.13, 0, 0.5) (one valley, with one spin, 0.28 eV lower) and at a point near k = (0.11, 0.1, 0.5) (one valley, with one spin, 0.30 eV lower). Here k is in the reciprocal axes of the conventional cell. Valleys with a barrier of under 15 meV between them count as one. Where the coupling parts the spins, a valley that is named for a point may lie beside it."], "on_the_method": {"known_error": "In our only tests with gaps over 1 eV in r²SCAN, on three oxides and TiCoSb, whose gaps reach 2.2 eV, it fell short of all 14 measured coefficients, typically by a third."}}, "run_times": {"this_property": ["r²SCAN single point, 2 runs (8 atoms): 7 s (32 k-points) and 13 s (128 k-points) on 4 vCPUs (Intel Xeon).", "r²SCAN single point with band energies, 2 runs (8 atoms, 32 k-points): 9 s (bands at 3 k-points) and 14 s (bands at 42 k-points) on 4 vCPUs (Intel Xeon Platinum 8488C).", "r²SCAN+SOC single point with band energies, 3 runs (8 atoms, 32 k-points): from 14 s (bands at 24 k-points) to 27 s (bands at 67 k-points) on 16 vCPUs (AMD EPYC), summing to 62 s.", "r²SCAN+SOC single point with band energies (8 atoms, 32 k-points, bands at 3 k-points): 19 s on 4 vCPUs (AMD EPYC).", "BoltzTraP2, band interpolation and Boltzmann transport (8 atoms, 18 bands, 97 irreducible k-points): 11 s on 4 vCPUs (AMD EPYC).", "BoltzTraP2, band interpolation and search for valleys (8 atoms, 18 bands, 97 irreducible k-points): 6 s on 4 vCPUs (AMD EPYC).", "Together these used 22 vCPU-minutes."]}}